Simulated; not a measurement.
{"title": "A matched pair for the selective deposition of HfO₂: HfCl₄, with BuSH as the inhibitor, on O-covered Ru and on SiO₂", "precursor": "HfCl₄ [hafnium tetrachloride]", "inhibitor": "BuSH [butanethiol]", "series": ["Selective deposition: HfCl₄ [hafnium tetrachloride], after BuSH [butanethiol], on two surfaces. The first is each member in turn, and the second is amorphous SiO₂ with 4.1 OH per nm²"], "method": "Plane-wave PAW DFT, on periodic slabs. Learned potentials quenched any glass and proposed the poses and paths, and r²SCAN+rVV10 refined the lowest, so it gives the structures, bond lengths and charges. The other functionals' energies are single points on those structures, with hybrids only where the slab has a gap. A lower pose or path may exist, and only a few sorts of first reaction were searched. On a layer those were up to three sorts at what is left of the surface, and one attack on the inhibitor.", "known_errors": "Such calculations failed our test of whether they predict a measured selectivity. A kinetic rule, which we fixed beforehand, turned their energies into a call of growth on one surface, on the other, or with no selectivity. It was right for 22 of 50 published cases (44%), where always saying “no selectivity” is right for 25. Of the 25 selective cases it got 6 and had 3 backwards, and it called 9 of the other 25 selective. Where all the functionals agreed it was right for 19 of 38. On 24 further cases it got 11, as does that same guess. This tests the slabs, the energies and that rule together, and says nothing of any one energy's accuracy. The simpler comparisons of rates that are given here weren't tested themselves, and neither they nor the methods' agreement should be read as a forecast of whether or where a film grows. Each surface is one small, ideal patch, which is taken to stay as it is. A rate is that of the most reactive site that was found, however scarce, so a face with few such sites can seem as reactive as one with many. Steps, grain boundaries, dirt, later reactions, the precursor's decomposition in the gas and the growth of nuclei are left out, so a ratio of first steps' rates isn't a film's selectivity. This method's transition states missed our check against measurements: r²SCAN+rVV10 put 18 of 19, mostly of small molecules on silicon and metals, lower against the gas than experiments do, and was off by 0.38 eV on average (76% of their mean size, or 3.7 decades in a rate at 250 °C), and rev-vdW-DF2 by 0.30 eV (59%). A second check judged r²SCAN+rVV10's mean errors by pass marks that we fixed beforehand. Its measurements are mostly of small molecules, and its desorptions mostly of weakly bound ones, near 200 K. The 55 free-energy barriers to desorption from metals were 22% off, mostly too high, which passes, but is no better than guessing one value for all (rev-vdW-DF2 was 30% off, mostly too low, and misses). Without Au and Ag r²SCAN+rVV10's error is 32%, which would miss. The 31 on bare oxides and graphite were 18% off, which passes (rev-vdW-DF2 was 29% off, and misses). The 20 prefactors of desorption were 1.5 decades off, mostly too high, which only just passes, but is no better than guessing one value for all. The 16 free-energy barriers to a first reaction on metals were 26% off, mostly too low, which misses (rev-vdW-DF2 was 26% off, mostly too low, and misses). The 14 free-energy barriers to a layer's decomposition on metals were 51% off, mostly too high, which misses, and is no better than guessing one value for all (rev-vdW-DF2 was 50% off, and misses). The worst was four times too high, in a perfect layer that left its fragments no free site, and 3 more layers gave no value. The 10 chances that a precursor reacts at a collision were 4.2 decades off, too high in 8, which misses, and is no better than guessing one value for all (rev-vdW-DF2 was 4.0 decades off, too high in 8, and misses). About half of those references are our estimates from the dose that saturates a face, whereas the calculation is for its best site. The 12 chances that H₂ or CH₄ reacts at a collision with a metal were 1.6 decades off, too high in 12, which passes (rev-vdW-DF2 was 1.0 decades off, too high in 10, and passes). The 43 full layers' densities were 27% off, which misses. On metals the outcome was right for 42 of 43 molecules that react on heating, and 18 of 27 that leave whole, which misses. Another 5 of its slowest cases hadn't ended. No rate was checked for a precursor of Mo, Ru or Hf, on a native oxide, or for any precursor on a layer. The SiO₂ slab isn't in its lowest form. The values here count from the slab as it was prepared, unless they say otherwise.", "definitions": "Energies are electronic ones, in eV, with no zero-point term. A binding energy, a top and a reaction energy count from the surface and the molecule apart, and are negative where they lie lower. A reaction's top is its highest saddle, or what stands in for one, and its products may lie higher still. Its barrier is that top above the whole molecule's bound state, as it's given. No barrier was searched between that state and the gas or a path's start, so the desorption barrier is taken as the binding's size. A reaction's values are those of the site where its path was followed, and its product may lie lower at another. A table of the fastest reaction's rates takes each method's own fastest at each temperature. But on a layer each reaction's way in from the gas was followed too, and gives the top where it's the harder step. A layer's loss counts from the intact layer, with any co-reactant apart. It's that of one of the better-held molecules, so a weaker one may go sooner, and the last ones later. A method that has no value for it is given r²SCAN+rVV10's in the fates. Those and the uptakes are a freshly dosed layer's, before any co-reactant. A star marks what is bound to the surface, and ·H a molecule or ligand that has taken up a hydrogen.", "rates": {"about": "Rates are by transition-state theory, from each named method's energies on r²SCAN+rVV10's structures, with a value for each temperature. The spread is the range of the methods' logarithms. rev-vdW-DF2 and optB88-vdW are close kin, so their agreement shows little. Gases are ideal, with their translation, rigid rotation, symmetry number and spin. Calculated vibrations are r²SCAN+rVV10's harmonic ones, of the whole molecule and of the surface's light atoms that it engages. A small imaginary one counts as real, and any under 50 cm⁻¹ is raised to that. Vibrations from the clean face are r²SCAN+rVV10's harmonic ones for the same sort of state without the inhibitor, so they leave out any entropy that crowding takes. Estimated vibrations come from a rule of ours, which turns a gas's rigid motions into soft vibrations and is fitted to calculated ones, so their prefactors are only typical ones. On 919 calculated states, most of them outside that fit, it misses the free energy's thermal part by 12% on average (about 13-fold in a rate at 280 °C), and by far more with bulky ligands, so it's shifted to match a like calculated state where there is one. Every site is taken to cover 0.2 nm², to match the calculated one, to ignore its neighbours and to trap each molecule that strikes it while it's empty. Desorption follows from that by detailed balance. “At once” marks a constant over kT/h, about 10¹³ s⁻¹, where this theory fails and no spread is given. A reaction's rate is how fast an unreacted site is converted for good, if that were its only reaction. A product can fall back until its by-product leaves, or until a further step uses it up, which is assumed to take a second. Only the time that a site spends unreacted is counted, so a rate can exceed that step's. A layer's group that leaves as a molecule counts as lost only once it's in the gas. An H atom that splits off an arriving molecule on a metal is assumed not to return. The rate includes the wait for a molecule, so it can't exceed the collisions, and methods that all reach that limit may still differ on the barrier. Tunnelling, other conformers and a weakly bound molecule's free gliding are left out, so the spread isn't the whole error. These are single steps on an ideal face, and not rates of growth.", "celsius": [150, 250, 350], "pressures_Pa": {"precursor": 10, "inhibitor": 100}}, "surfaces": {"O-covered Ru": {"is": "Ru(0001), with a quarter layer of O in hcp hollows (2×2)", "work_function_eV": {"r²SCAN+rVV10": 5.29}}, "SiO₂": {"is": "amorphous SiO₂ with 4.1 OH per nm²", "note": "This is one patch of 1.5 nm² of one glass, whose sites differ from each other and from other patches'. It has strained small rings, and hollows about 5 Å deep.", "slab's_band_edges_from_the_vacuum_eV": {"r²SCAN+rVV10": {"highest_filled": -8.15, "lowest_empty": -1.93}, "HSE06-D3(BJ)": {"highest_filled": -9.09, "lowest_empty": -1.75}}}}, "precursor_on_the_clean_surfaces": {"O-covered Ru": {"cell": "1.01 nm², 68 atoms before the gas, 3×3 k-points and 540 eV", "whole_molecule": {"held_by": "1 bond between its Hf and the face's O, 1 bond between its Hf and the face's Ru and 4 bonds between its Cl and the face's Ru", "shortest_distances_Å": {"its Hf to the face's O": 2.01, "its Hf to the face's Ru": 2.74, "its Cl to the face's Ru": 2.49}, "its_most_stretched_bond": "Hf–Cl, by 10%", "bader_charge_of_the_bound_molecule_e": 0.0, "binding_energy_eV": {"r²SCAN+rVV10": -2.82, "rev-vdW-DF2": -2.3, "optB88-vdW": -2.34, "spread": "0.52 eV (18%)"}, "vibrations": "calculated", "desorption": {"log10_prefactor_per_second_at_250_C": 16.9, "log10_rate_constant_per_second": {"r²SCAN+rVV10": [-15.4, -9.2, -5.0], "rev-vdW-DF2": [-9.2, -4.1, -0.8], "optB88-vdW": [-9.6, -4.5, -1.1], "spread": [6.2, 5.1, 4.2]}}}, "fastest_reaction_by_r²SCAN+rVV10_at_250_C": {"equation": "HfCl₄ → HfCl₃* + Cl*", "doubts": ["Its top is the highest structure on the lowest way through all that DFT's search calculated, and may be no true saddle.", "Some of these results are doubtful; see the notes after them."], "sort": "scission of its Hf–Cl bond", "lengths_at_its_top_Å": {"Hf–Cl, parting": 3.56}, "bader_charge_of_the_gas's_atoms_at_its_end_e": 0.06, "reaction_energy_eV": {"r²SCAN+rVV10": -2.74, "rev-vdW-DF2": -2.3, "optB88-vdW": -2.25, "spread": "0.49 eV (18%)"}, "vibrations": "calculated", "log10_prefactor_per_second_at_250_C": 12.6, "notes_on_the_results": {"doubts": ["An approximate top stands in for its transition state, so its rate is rough. By r²SCAN+rVV10 at 250 °C its product mostly falls back, so its rate rests on the assumed further step, and would be higher if that is quicker.", "Its reaction energy is that of a lower form of the product, to which no way was calculated."]}}}, "SiO₂": {"cell": "1.45 nm², 101 atoms before the gas, 1×1 k-points and 540 eV", "whole_molecule": {"held_by": "2 bonds between its Hf and the face's O and 2 hydrogen bonds between its Cl and the face's H", "shortest_distances_Å": {"its Hf to the face's O": 2.32, "its Cl to the face's H": 2.36}, "its_most_stretched_bond": "Hf–Cl, by 6%", "bader_charge_of_the_bound_molecule_e": -0.04, "binding_energy_eV": {"r²SCAN+rVV10": -1.32, "rev-vdW-DF2": -1.03, "optB88-vdW": -1.28, "HSE06-D3(BJ)": -1.36, "ωB97M-V": -1.44, "spread": "0.41 eV (31%)"}, "vibrations": "calculated", "desorption": {"log10_prefactor_per_second_at_250_C": 17.4, "log10_rate_constant_per_second": {"r²SCAN+rVV10": [3.0, 5.7, 7.6], "rev-vdW-DF2": [6.4, 8.5, 9.9], "optB88-vdW": [3.5, 6.2, 8.0], "HSE06-D3(BJ)": [2.5, 5.4, 7.3], "ωB97M-V": [1.6, 4.6]}}}, "fastest_reaction_by_r²SCAN+rVV10_at_250_C": {"equation": "O–H* + HfCl₄ → O–HfCl₃* + HCl", "sort": "exchange of its Cl with the face's O–H", "lengths_at_its_top_Å": {"O–H, parting": 1.39, "H–Cl, forming": 1.43, "Hf–O, forming": 2.1}, "reaction_energy_with_the_by_product_in_the_gas_eV": {"r²SCAN+rVV10": -0.56, "rev-vdW-DF2": -0.43, "optB88-vdW": -0.59, "HSE06-D3(BJ)": -0.66, "ωB97M-V": -0.67, "spread": "0.24 eV (43%)"}, "desorption_barrier_of_the_by_product_eV": {"r²SCAN+rVV10": 0.5, "rev-vdW-DF2": 0.4, "optB88-vdW": 0.49, "HSE06-D3(BJ)": 0.43, "ωB97M-V": 0.49, "spread": "0.10 eV (20%)"}, "vibrations": "calculated", "log10_prefactor_per_second_at_250_C": 12.5}}}, "inhibitor_on_the_clean_surfaces": {"O-covered Ru": {"cell": "1.01 nm², 68 atoms before the gas, 3×3 k-points and 540 eV", "whole_molecule": {"held_by": "1 bond between its S and the face's Ru and 1 hydrogen bond between its H and the face's O", "shortest_distances_Å": {"its S to the face's Ru": 2.4, "its H to the face's O": 2.27}, "bader_charge_of_the_bound_molecule_e": 0.14, "binding_energy_eV": {"r²SCAN+rVV10": -1.9, "rev-vdW-DF2": -1.67, "optB88-vdW": -1.74, "spread": "0.23 eV (12%)"}, "vibrations": "calculated", "desorption": {"log10_prefactor_per_second_at_250_C": 18.1, "log10_rate_constant_per_second": {"r²SCAN+rVV10": [-3.4, 0.7, 3.5], "rev-vdW-DF2": [-0.7, 2.9, 5.3], "optB88-vdW": [-1.5, 2.3, 4.8], "spread": [2.7, 2.2, 1.8]}}}, "fastest_reaction_by_r²SCAN+rVV10_at_250_C": {"equation": "BuSH → SBu* + H*, by S–H scission, on the face's metal atoms", "doubts": ["Some of these results are doubtful; see the notes after them."], "sort": "scission of its S–H bond on the face's metal atoms", "lengths_at_its_top_Å": {"S–H, parting": 1.69}, "bader_charge_of_the_gas's_atoms_at_its_end_e": -0.36, "vibrations": "calculated and estimated", "log10_prefactor_per_second_at_250_C": 13.1, "notes_on_the_results": {"doubts": ["Its reaction energy is that of a lower form of the product, to which no way was calculated."]}}, "other_reactions": [{"equation": "BuSH → SBu* + H*, by S–H scission, with the H going to the face's O", "doubts": ["Some of these results are doubtful; see the notes after them."], "notes_on_the_results": {"doubts": ["Its reaction energy is that of a lower form of the product, to which no way was calculated."]}}]}, "SiO₂": {"cell": "1.45 nm², 101 atoms before the gas, 1×1 k-points and 540 eV", "whole_molecule": {"held_by": "2 hydrogen bonds between its S and the face's H", "shortest_distances_Å": {"its S to the face's H": 2.17}, "bader_charge_of_the_bound_molecule_e": 0.09, "binding_energy_eV": {"r²SCAN+rVV10": -0.94, "rev-vdW-DF2": -0.9, "optB88-vdW": -1.14, "HSE06-D3(BJ)": -1.03, "ωB97M-V": -0.94, "spread": "0.24 eV (26%)"}, "vibrations": "calculated", "desorption": {"log10_prefactor_per_second_at_250_C": 17.4, "log10_rate_constant_per_second": {"r²SCAN+rVV10": [7.6, 9.5, 10.8], "rev-vdW-DF2": [8.1, 9.9, 11.1], "optB88-vdW": [5.2, 7.5, 9.1], "HSE06-D3(BJ)": [6.5, 8.6, 10.0], "ωB97M-V": [7.6, 9.5, 10.8], "spread": [2.9, 2.4, 2.0]}}}, "fastest_reaction_by_r²SCAN+rVV10_at_250_C": {"equation": "OH* + BuSH → SBu* + H₂O", "sort": "condensation of its S–H with the face's O–H group", "lengths_at_its_top_Å": {"S–H, parting": 1.68, "Si–O, parting": 1.74, "H–O, forming": 1.16, "Si–S, forming": 2.47}, "desorption_barrier_of_the_by_product_eV": {"r²SCAN+rVV10": 0.2, "rev-vdW-DF2": 0.06, "optB88-vdW": 0.13, "HSE06-D3(BJ)": 0.06, "ωB97M-V": 0.17, "spread": "0.14 eV (70%)"}, "vibrations": "calculated", "log10_prefactor_per_second_at_250_C": 11.9}, "other_reactions": [{"equation": "BuSH → SBu* + H*, by S–H scission, opening one of the face's Si–O bonds", "notes_on_the_results": {"doubts": ["At 250 °C its product mostly falls back.", "A path with a saddle 0.12 eV lower was passed over, for its poorer product or its other stages."]}}]}}, "inhibitor_layers": {"O-covered Ru": {"form": "a layer of C₄H₉S from BuSH, held by S–Ru bonds (BuSH → C₄H₉S* + ½ H₂)", "molecules_in_the_cell": 10, "molecules_per_nm2": 5.7, "bonds_to_the_face": {"S–Ru": {"for_each_molecule": 2.7, "mean_Å": 2.44}}, "share_of_the_face_hidden_from_above": 0.98, "widest_opening_from_above_Å": 0.7, "widest_opening_with_one_missing_Å": 1.4, "energy_of_adding_the_first_eV": {"r²SCAN+rVV10": -2.21, "rev-vdW-DF2": -1.95, "optB88-vdW": -1.94, "spread": "0.27 eV (12%)"}, "loss_by_heat": {"equation": "C₄H₉S* → C₄H₉* + S*", "doubts": ["Its top is the highest structure on the lowest way through all that DFT's search calculated, and may be no true saddle.", "Some of these results are doubtful; see the notes after them."], "vibrations": "calculated and estimated", "log10_rate_of_crossing_its_top_per_molecule_per_second": {"r²SCAN+rVV10": [5.4, 7.0, 8.1], "rev-vdW-DF2": [5.3, 6.9, 8.0], "optB88-vdW": [5.8, 7.3, 8.4], "spread": [0.5, 0.4, 0.4]}, "notes_on_the_results": {"doubts": ["An approximate top stands in for its transition state, so its rate is rough. By r²SCAN+rVV10 at 250 °C its product mostly falls back, so its rate of crossing is an upper limit on its decomposing by this path.", "In C₄H₉S* → C₄H₉* + S* nothing was followed to the gas. Its products were reached by no joined path, and may still lie far above their lowest places. So the molecule may decompose nearly as fast as it crosses that top.", "The layer is crowded, in that its weakest molecule gains 0.9 eV less than a lone one in r²SCAN+rVV10. Any one molecule's loss can relieve that, so a fast loss may only thin the layer.", "Some states of C₄H₉S* → C₄H₉* + S* were found at another of the layer's molecules than its first path, so the atoms that are listed for those may be a bystander's."]}}}, "SiO₂": {"form": "a layer of C₄H₉S from BuSH, held by S–Si bonds, in place of some of the face's OH (BuSH + OH* → C₄H₉S* + H₂O)", "molecules_in_the_cell": 5, "molecules_per_nm2": 3.4, "height_Å": 3.5, "bonds_to_the_face": {"S–Si": {"for_each_molecule": 1.0, "mean_Å": 2.11}}, "share_of_the_face_hidden_from_above": 0.94, "widest_opening_from_above_Å": 1.6, "widest_opening_with_one_missing_Å": 2.4, "face's_protons_left_in_the_cell": {"O–H": 1}, "energy_of_adding_the_first_eV": {"r²SCAN+rVV10": 0.24, "rev-vdW-DF2": 0.19, "optB88-vdW": 0.06, "HSE06-D3(BJ)": 0.06, "ωB97M-V": 0.2, "spread": "0.18 eV (75%)"}, "notes_on_the_results": {"doubts": ["By r²SCAN+rVV10 this form wouldn't be taken up in 100 s at 100 Pa and then stay for a second, between 100 and 300 °C, so the layer may not form.", "At 200 °C, with the inhibitor at 100 Pa and what it gives off at 0.1 Pa, this layer's free energy is about 1.7 eV a cell above that of the clean face, by r²SCAN+rVV10 and a lone molecule's thermal terms. So it would fill only with more of the inhibitor, or less of that gas."]}}}, "precursor_on_a_full_layer": {"O-covered Ru": {"note": "These take the layer as given, though r²SCAN+rVV10 doesn't show it to stay at 150 or 250 or 350 °C.", "cell": "1.76 nm², with 259 atoms in the slab and its layer, 2×2 k-points and a cutoff of 540 eV", "whole_molecule": {"held_by": "no bond or hydrogen bond, going by distances", "shortest_distances_Å": {"its Hf to an inhibitor's H": 3.08}, "height_of_its_Hf_above_the_undisturbed_layer's_highest_heavy_atom_Å": 3.1, "bader_charge_of_the_bound_molecule_e": 0.01, "binding_energy_eV": {"r²SCAN+rVV10": -0.36, "rev-vdW-DF2": -0.29, "optB88-vdW": -0.45, "spread": "0.16 eV (44%)"}, "vibrations": "estimated", "desorption": {"log10_rate_constant_per_second": {"r²SCAN+rVV10": ["at once", "at once", "at once"], "rev-vdW-DF2": ["at once", "at once", "at once"], "optB88-vdW": [12.5, "at once", "at once"]}}}, "other_reactions": [{"equation": "HfCl₄ → HfCl₃* + Cl*", "doubts": ["Some of these results are doubtful; see the notes after them."], "r²SCAN+rVV10": {"reaction_energy_eV": 1.02}, "notes_on_the_results": {"doubts": ["At 250 °C its product mostly falls back.", "The search moved inhibitors by up to 1.8 Å across the face, and the energies include that. No barrier to those moves was calculated, so the layer may block more than this shows."]}}]}, "SiO₂": "It wasn't calculated, since this layer isn't shown to stay at any of these temperatures, by any of the methods."}, "precursor_on_a_layer_with_one_molecule_missing": {"O-covered Ru": {"note": "These take the layer as given, though r²SCAN+rVV10 doesn't show it to stay at 150 or 250 or 350 °C.", "cell": "1.76 nm², with 245 atoms in the slab and its layer, 2×2 k-points and a cutoff of 540 eV", "whole_molecule": {"held_by": "no bond or hydrogen bond, going by distances", "shortest_distances_Å": {"its Hf to an inhibitor's H": 2.84}, "height_of_its_Hf_above_the_undisturbed_layer's_highest_heavy_atom_Å": 2.4, "bader_charge_of_the_bound_molecule_e": 0.0, "binding_energy_eV": {"r²SCAN+rVV10": -0.36, "rev-vdW-DF2": -0.34, "optB88-vdW": -0.51, "spread": "0.17 eV (47%)"}, "vibrations": "estimated", "desorption": {"log10_rate_constant_per_second": {"r²SCAN+rVV10": ["at once", "at once", "at once"], "rev-vdW-DF2": ["at once", "at once", "at once"], "optB88-vdW": [11.7, 12.7, "at once"]}}}, "notes_on_the_results": {"doubts": ["The search met a form of the layer that lies 0.23 eV below the one that it was given, and its energies count from that."]}}, "SiO₂": "It wasn't calculated, since this layer isn't shown to stay at any of these temperatures, by any of the methods."}, "comparison": {"about": "These are calculated steps on ideal slabs, and no forecast of whether or where a film grows, even where the methods agree. A rule that we built on such steps called 22 of 50 published cases of selective deposition rightly (44%), where always saying “no selectivity” gets 25. What follows comes from the same states as the rates above. The precursor's uptake is how often an empty site gains it for at least a second. Where the bound molecule stays that long, every collision is assumed to count, less any that a calculated saddle before that state turns back. Otherwise it's the collisions times the chance of its likeliest reaction that leaves its central atom there. It has a range where a product can fall back or carry that atom off, or where the whole molecule, if it ignored its neighbours, would fill most sites but leaves within a second, as the further step that uses that state up takes a second or no time. Where r²SCAN+rVV10 has a by-product leave within that second, its calculated exit is the further step, and gives no range. By our own criterion the inhibitor stays where a lone molecule takes the layer's form within 100 s at 100 Pa, and then can't return to the gas within a second. A form that loses an H to a metal, or an acidic one to a bare metallic nitride's N or a metal's adsorbed O (whose hop to the metal is assumed), stays instead unless it's over 0.2 eV uphill in free energy, with that H adsorbed or gone as H₂ at 0.1 Pa, and always where we lack the H's energy. The layer is then taken to be complete, unless heat removes one of its molecules, or takes one over the top of a scission on a metal (other than a β hydrogen's), within a second, which may only thin it, and the precursor then has no rate. Nor has it where a form that wouldn't last crosses such a top, or loses one of two fragments other than H, sooner than it returns to the gas. Otherwise, where no form stays the surface is taken to be clean, though a few molecules may still break there, and where only another form does, whose layer wasn't calculated, the precursor has no rate. A layer is full by our own cut-off on what a further molecule gains, and a missing molecule's site is as it was before the inhibitor came. Further bonds, cross-links and reactions of a molecule's leftover ligands are left out, and only a few sorts of loss were searched. A form that has given off a by-product is assumed not to return, though on a hydroxylated oxide it might, by taking a neighbouring OH's proton.", "the_inhibitor's_fate": {"O-covered Ru": {"r²SCAN+rVV10": ["thins or decomposes", "thins or decomposes", "thins or decomposes"], "rev-vdW-DF2": ["thins or decomposes", "thins or decomposes", "thins or decomposes"], "optB88-vdW": ["thins or decomposes", "thins or decomposes", "thins or decomposes"]}, "SiO₂": {"r²SCAN+rVV10": ["reacts too slowly to stay", "reacts too slowly to stay", "reacts too slowly to stay"], "rev-vdW-DF2": ["reacts too slowly to stay", "reacts too slowly to stay", "reacts too slowly to stay"], "optB88-vdW": ["reacts too slowly to stay", "reacts too slowly to stay", "reacts too slowly to stay"], "HSE06-D3(BJ)": ["reacts too slowly to stay", "reacts too slowly to stay", "reacts too slowly to stay"], "ωB97M-V": ["reacts too slowly to stay", "reacts too slowly to stay", "reacts too slowly to stay"]}}, "log10_of_the_precursor's_uptake_on_O-covered Ru_over_that_on_SiO₂": {"without the inhibitor": {"r²SCAN+rVV10": [0.0, 0.0, 0.0], "rev-vdW-DF2": [0.1, 0.4, 1.0], "optB88-vdW": [0.0, 0.0, 0.1], "spread": [0.1, 0.4, 1.0]}}, "at_250_C": {"without the inhibitor": "By r²SCAN+rVV10, on O-covered Ru the precursor binds by 2.8 eV and stays, and is assumed to be taken up at every collision, which is an upper limit, as any barrier on its way in is left out. On SiO₂ the precursor is taken up by reacting (O–H* + HfCl₄ → O–HfCl₃* + HCl), at about 10^4 s⁻¹. Its calculated uptake is within tenfold on the two by all 3 methods. It's over 1 s⁻¹ on both by all 3 methods."}}, "run_times": {"about": "Measured hours of all the calculations that this pair draws on, most of which other records share. A card is a GPU.", "programs": ["dft", "dft", "PET-MAD-S 1.6.0", "dft-python", "simple-dftd3 1.7"], "r²SCAN+rVV10": {"core_hours": 2662.4}, "rev-vdW-DF2": {"core_hours": 409.22}, "optB88-vdW": {"core_hours": 415.2}, "HSE06-D3(BJ)": {"core_hours": 0.25, "card_hours": 0.11}, "ωB97M-V": {"core_hours": 0.73, "card_hours": 0.2}, "searches, and other runs": {"core_hours": 807.81, "card_hours": 0.25}}}